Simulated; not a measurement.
{"formula": "ZnSnAs2", "space_group": "P-4m2", "property": "Bader charges", "method": {"name": "r²SCAN+rVV10, with Bader's analysis of the density", "program": "our DFT code", "known_error": "In our tests on over 100 crystals, our DFT code's and VASP's mean charges of an element differed by 0.01 e in the median, and by about 0.3 e at most, in perchlorates, where our DFT code's match a calculation with all the electrons."}, "notes": ["A Bader charge is not an oxidation state: in a salt it's usually smaller, and in an alloy it also counts how the atoms share the space.", "Our own script averages the atoms' charges, and gives any maximum of the density on a bond between two like atoms of a non-metal or metalloid to those atoms.", "The values leave out spin–orbit coupling.", "The remaining notes are on the crystal's structure and ground state.", "The ground state's two gaps alone don't show whether spin–orbit coupling has inverted the bands."], "caution": "The crystal's structure or ground state is in some doubt; see the notes after the results.", "values": {"mean_charges_e": {"Zn": 0.57, "Sn": 0.83, "As": -0.7}, "mean_basin_volumes_Å3": {"Zn": 16.0, "Sn": 24.6, "As": 29.6}}, "structure": {"cell": {"a": 4.143, "c": 5.81}, "sites": [["Zn", "1a", 0, 0, 0], ["Sn", "1c", 0.5, 0.5, 0.5], ["As", "2g", 0, 0.5, 0.2244]], "relaxed_in": "r²SCAN+rVV10", "starting_structure": "a calculated one from the Materials Project"}, "ground_state": {"method": "r²SCAN+rVV10", "program": "our DFT code", "energy_above_hull_meV_per_atom": 0, "magnetic_order": "none"}, "notes_on_the_results": {"notes": ["The remaining notes are on the crystal's structure and ground state.", "In r²SCAN+rVV10, a gap as narrow as this crystal's is often half the real one, or less."]}, "run_times": {"this_property": ["Our DFT code, r²SCAN+rVV10 single point with Bader charges (4 atoms, 392 k-points): 10 s on 4 vCPUs (AMD EPYC)."]}}